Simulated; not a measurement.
{"formula": "CoI2", "space_group": "P-3m1", "property": "the gap and the moments in HISS, a hybrid with two range separations", "method": {"name": "a middle-range hybrid, starting from the crystal as relaxed in r²SCAN+U+rVV10 (U = 2.3 eV on Co)", "program": "dft", "run_in": "HISS", "in_general": "HISS has exact exchange only at middle range (Lucero et al., 2012). Spin–orbit coupling and zero-point motion are left out. Allowing for those, in our tests it usually beat HSE06 in main-group semiconductors above 1.5 eV (tetrahedral ones mostly within 0.3), copper and silver halides, and wide-gap ionic crystals, though there it stays too narrow. Narrower gaps were too wide, and transition-metal oxides' by up to 3 eV. The DFT code gives the levels and the moments, and our own scripts find the band edges among them.", "caveats": ["Spin–orbit coupling, which is left out, may narrow this gap. In our tests on 207 iodides, pooled over methods from PBE and r²SCAN to hybrids and G₀W₀, it took 0.2 eV off the gap in the median, and up to 0.5.", "The authors of HISS fitted its three parameters partly to the band gaps of a small set of solids, and this crystal may have been among them."]}, "structure": {"cell": {"a": 4.039, "c": 6.642}, "sites": [["Co", "1a", 0, 0, 0], ["I", "2d", "1/3", "2/3", 0.2357]], "relaxed_in": "r²SCAN+U+rVV10 (U = 2.3 eV on Co)", "starting_structure": "a calculated one from the Materials Project"}, "values": {"band_gap_by_HISS_in_eV": 3.44, "excess_of_the_least_direct_gap_over_the_band_gap_by_HISS_in_eV": 0.03}, "notes_on_the_results": {"notes": ["The DFT code calculated the crystal as relaxed in r²SCAN+U+rVV10, with no atom moved and in its magnetic order, in HISS, which has exact exchange only at middle range, on PBE: at most 36%, where two electrons are 0.8 Å apart, and none where they meet or are far apart.", "Band gap (HISS): 3.44 eV, indirect. The least direct gap is 3.47 eV. That is in the zone of the magnetic cell, which is twice as large as the crystal's primitive cell and folds its bands. Spin–orbit coupling, which is left out, may narrow this gap. In our tests on 207 iodides, pooled over methods from PBE and r²SCAN to hybrids and G₀W₀, it took 0.2 eV off the gap in the median, and up to 0.5. r²SCAN+U+rVV10's own gap is 2.00 eV, and its least direct gap is 2.02 eV.", "Moments in HISS: Co 2.69 (2.62 before) μB, with a net moment of 0.00 μB per formula unit."]}, "run_times": {"this_calculation": ["HISS single point with band energies (6 atoms, 50 k-points, bands at 5 k-points, spin-polarised): 2.4 min on 16 vCPUs (AMD EPYC)."]}}